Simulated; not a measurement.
{"material": "Al3Y", "structure_type": "D019", "space_group": "P6_3/mmc (194)", "method": "Plane-wave PAW DFT, on a perfect, fully ordered crystal. r²SCAN, PBEsol and RPBE each relaxed it at 0 K within its space group, and searched its primitive cell for a lower electronic or magnetic state. Each keeps its own lattice. The main method is r²SCAN, whose lattice and moments any further method takes, with no such search. Spin–orbit coupling is left out unless it's named. The linearised Boltzmann equation was solved with harmonic phonons and their couplings from density-functional perturbation theory. It leaves out thermal expansion, anharmonicity, defects, and scattering by other electrons or by spins. A mean resistivity is that of the mean conductivity. A mean free path is the Fermi surface's ρλ over the resistivity, unless it's weighted by the current.", "lab_check": "This method missed its lab check. At room temperature the main method differed from the measured phonon-limited resistivities of 10 compounds by a factor of 1.6 on average (7 too low). Studies of one compound can differ by 70%. It differed from 16 less certain values, most of which include defects' resistance, by a factor of 1.9 on average (15 too low).", "conventional_cell_by_method": {"r²SCAN": {"a_A": 6.2972, "c_A": 4.5712}, "PBEsol": {"a_A": 6.215, "c_A": 4.5839}, "RPBE": {"a_A": 6.3497, "c_A": 4.6342}}, "primitive_cell_in_r²SCAN": {"vectors_A": [[6.2972, 0.0, 0.0], [-3.1486, 5.4535, 0.0], [0.0, 0.0, 4.5712]], "fractional_sites": [["Y", 0.3333, 0.6667, 0.25], ["Y", 0.6667, 0.3333, 0.75], ["Al", 0.1449, 0.2898, 0.75], ["Al", 0.7102, 0.8551, 0.75], ["Al", 0.1449, 0.8551, 0.75], ["Al", 0.8551, 0.7102, 0.25], ["Al", 0.2898, 0.1449, 0.25], ["Al", 0.8551, 0.1449, 0.25]]}, "by_method": {"r²SCAN": {"resistivity_uohm_cm": {"295 K": {"along a": 22.8, "along c": 9.26, "mean": 15.3}, "373 K": {"along a": 30.0, "along c": 12.2, "mean": 20.2}, "673 K": {"along a": 56.4, "along c": 23.3, "mean": 38.3}}, "at_295_K": {"mean_free_path_nm": {"along a": 11.5, "along c": 11.9}, "current_weighted_mean_free_path_nm": {"along a": 12.5, "along c": 12.9}}, "on_the_0_K_Fermi_surface": {"electron_phonon_coupling": 0.271, "transport_coupling": {"along a": 0.268, "along c": 0.284}, "log_mean_phonon_meV": 23.0, "squared_plasma_energy_eV2": {"along a": 12.6, "along c": 32.7}}}, "PBEsol": {"resistivity_uohm_cm": {"295 K": {"along a": 24.1, "along c": 11.5, "mean": 17.7}, "373 K": {"along a": 31.6, "along c": 15.2, "mean": 23.2}, "673 K": {"along a": 59.2, "along c": 29.1, "mean": 44.0}}, "at_295_K": {"mean_free_path_nm": {"along a": 9.45, "along c": 9.53}, "current_weighted_mean_free_path_nm": {"along a": 10.3, "along c": 10.4}}, "on_the_0_K_Fermi_surface": {"electron_phonon_coupling": 0.296, "transport_coupling": {"along a": 0.295, "along c": 0.317}, "log_mean_phonon_meV": 21.9, "squared_plasma_energy_eV2": {"along a": 13.3, "along c": 29.7}}}, "RPBE": {"resistivity_uohm_cm": {"295 K": {"along a": 25.8, "along c": 10.9, "mean": 17.7}, "373 K": {"along a": 33.8, "along c": 14.2, "mean": 23.2}, "673 K": {"along a": 63.2, "along c": 27.3, "mean": 43.9}}, "at_295_K": {"mean_free_path_nm": {"along a": 10.1, "along c": 10.3}, "current_weighted_mean_free_path_nm": {"along a": 10.9, "along c": 11.1}}, "on_the_0_K_Fermi_surface": {"electron_phonon_coupling": 0.283, "transport_coupling": {"along a": 0.281, "along c": 0.301}, "log_mean_phonon_meV": 21.2, "squared_plasma_energy_eV2": {"along a": 11.8, "along c": 30.1}}}, "r²SCAN with spin–orbit coupling": {"resistivity_uohm_cm": {"295 K": {"along a": 22.9, "along c": 9.26, "mean": 15.4}, "373 K": {"along a": 30.1, "along c": 12.2, "mean": 20.2}, "673 K": {"along a": 56.4, "along c": 23.4, "mean": 38.4}}, "at_295_K": {"mean_free_path_nm": {"along a": 11.5, "along c": 11.9}, "current_weighted_mean_free_path_nm": {"along a": 12.5, "along c": 12.9}}, "on_the_0_K_Fermi_surface": {"electron_phonon_coupling": 0.271, "transport_coupling": {"along a": 0.268, "along c": 0.285}, "log_mean_phonon_meV": 23.0, "squared_plasma_energy_eV2": {"along a": 12.6, "along c": 32.7}}}}, "mean_resistivity_at_295_K": {"range_across_methods_as_percent_of_their_mean": 14.0, "over_copper's_in_the_same_functional": {"r²SCAN": 9.25, "PBEsol": 10.9, "RPBE": 9.49, "r²SCAN with spin–orbit coupling": 9.26}}, "convergence_in_r²SCAN_at_295_K": {"meshes": {"electrons": [12, 12, 12], "phonons": [3, 3, 3], "scattering": [12, 12, 12]}, "compared_with": "only a scattering mesh of half the divisions", "largest_change_of_the_resistivity_along_an_axis_percent": 0.4}, "run_times": ["r²SCAN relaxation of the crystal, with a search for lower electronic states, in the DFT code (8 atoms): 48 s on 16 vCPUs (AMD EPYC).", "PBEsol relaxation of the crystal, with a search for lower electronic states, in the DFT code (8 atoms): 38 s on 32 vCPUs (AMD EPYC).", "RPBE relaxation of the crystal, with a search for lower electronic states, in the DFT code (8 atoms): 27 s on 32 vCPUs (AMD EPYC).", "r²SCAN phonons and phonon-limited resistivity, in the DFT code, 2 runs (8 atoms): 543 to 681 s each on 32 vCPUs (AMD EPYC).", "PBEsol phonons and phonon-limited resistivity, in the DFT code, 2 runs (8 atoms): 307 to 366 s each on 32 vCPUs (AMD EPYC).", "RPBE phonons and phonon-limited resistivity, in the DFT code, 2 runs (8 atoms): 368 to 416 s each on 32 vCPUs (AMD EPYC).", "r²SCAN with spin–orbit coupling phonons and phonon-limited resistivity, in the DFT code, 2 runs (8 atoms): 2,504 to 2,974 s each on 32 vCPUs (AMD EPYC)."]}